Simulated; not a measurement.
{"fragment": "Rh(C2H4)2(acac)", "formula": "RhC9H15O2", "covered_by": "C2H5*, 8 in the cell, or 5.1 a nm²", "abbreviations": {"acac": "acetylacetonate, C5H7O2"}, "face": "Rh(111)", "about": "Part of a network of reactions for the thermal atomic layer deposition of Rh on itself. The slab was cut from the crystal at rev-vdW-DF2's lattice (a = 3.811 Å), and is 6.6 Å thick, with its lowest 50% of atoms held. In rev-vdW-DF2's tests of this slab with Cl, CO and an adatom, a finer k-mesh than the energies' moved an energy of adsorption by up to 0.01 eV (0.6%), a wider cell (where the site was the same) by 0.04 eV (2.1%), and more held layers by 0.06 eV (3.0%), where the percentages are of those energies' mean size. The clean slab has no moment in rev-vdW-DF2, but r²SCAN+rVV10 has a magnetic state that is 3 meV an atom lower, which isn't used.", "method": "Plane-wave PAW DFT in our DFT code. rev-vdW-DF2 made the structures and vibrations, from starts that learned potentials proposed, and r²SCAN+rVV10, optB88-vdW and RPBE are single points on those structures. optB88-vdW is close kin to rev-vdW-DF2, so their agreement shows little. RPBE has no dispersion, so it binds large fragments too weakly, to the slab and to each other. A star marks what is adsorbed. Energies are electronic, with no zero-point energy unless they say so. PET-MAD ran with D3 dispersion. The slab is Rh100, with its lowest 50 atoms held, in a cell of 1.57 nm² by 27.5 Å, with a dipole correction. Its k-mesh is 2×2 shifted for structures and 3×3 for energies, which are extrapolated from a Gaussian smearing of 0.2 eV. Each energy had a search for lower electronic states. rev-vdW-DF2's also tested for a magnet, and the other methods have spin only where it found one. In a bond or a structure the slab's atoms are marked (s) and the layer's (l), and z is from the slab's highest atom under the layer alone. Atoms count as bonded within 1.22 times the sum of their covalent radii plus 0.1 Å, and hollows of different stacking aren't told apart. Wavenumbers are with the slab held still, so by the reduced mass the stretch of a bond to one of its atoms is too low, by up to about half where that atom is much the lighter. The layer is held still too, so the stretch of a heavy atom's bond to one of its light atoms can be several times too low. The layer's copies are spectators, and whatever the equation names is added to them. Every structure has that same count, which stay whole on the slab but are arranged anew, and its energy is taken against the layer alone, as its own search arranged it, which needn't be the lowest way. What is added can squeeze the spectators into the rest of a small cell, which can cost more than on a wide face at this coverage. Only a metal atom that is added, bare or in a complex, may bond to spectators, and not if one of its ligands is their like. Any other bond to one counts as another species, and so as another step. Whether such a layer would form, or last at a process's temperature, isn't tested here.", "the_layer_alone_in_rev-vdW-DF2": {"copies_by_their_bonds": {"C to 1 Rh": 6, "C to 2 Rh; H to 1 Rh": 2}}, "known_errors": ["Against 9 binding energies of H, O and small molecules on Ru, Rh and Ir, derived from measurements, the mean absolute error was 0.33 eV (29% of the mean size) in rev-vdW-DF2, 0.49 (43%) in r²SCAN+rVV10, 0.33 (29%) in optB88-vdW and 0.29 (25%) in RPBE. In rev-vdW-DF2, all of them were too strong. RPBE's error is mostly that of NH₃ and two alkanes, which it binds too weakly or not at all. In rev-vdW-DF2, 7 differences between them of over 0.2 eV (0.61 on average) were 25% off, and 100% had the right sign. So rev-vdW-DF2 missed our pass mark (0.2 eV and 25%, with differences under 50% off and 85% right in sign). Trends between faces are barely tested. No measured case had a halogen, a precursor or a large ligand, or was on Mo or a compound.", "In all 26 whole reactions that were checked against tabulated enthalpies (of metal halides, carbonyls and RuO₄), all four methods put the way from the gaseous precursor to the film too far uphill, by a mean 1.6 to 1.9 eV a molecule (47% to 57% of the mean size). Their spread doesn't show this error, and how it's shared among the steps is unknown.", "That check is of clean faces. Among spectators only two values were checked, water's binding among O on Ru and CO's barrier to burning among O on Rh (with 0.44 of a layer, against the measured 0.5), and the mean absolute error was 0.18 eV (20% of the mean size) in rev-vdW-DF2, 0.33 (37%) in r²SCAN+rVV10, 0.18 (21%) in optB88-vdW and 0.27 (30%) in RPBE. These are too few for a pass.", "A lower arrangement may exist. A fragment that is no step's reactant has seldom had such a start.", "Of 161 random states and tops on covered faces, a search twice as long from another seed found one lower by over 0.1 eV for 29 (18%), by 1.12 eV at most, and only a higher one for 25. It found one for 1 of the 2 that had none.", "In 14 random cases with no spin in the narrower cells, VASP's r²SCAN+rVV10 gave the saddles' heights over their two ends within 0.008 eV of this program's on average (1.0% of their mean size), and 0.04 eV at worst."], "search": "The learned potential PET-MAD relaxed 56 starts, and then 72 changes to the lowest. The starts brought the free molecule down onto the layer or into a hole in it, or took its poses from the clean face, so a lower form may lie behind a barrier. Some were set aside, as it broke up (1 start); two spectators came within bonding distance (1 start). Another learned potential relaxed the lowest again. DFT relaxed 4 of the proposed structures.", "reaction": "Rh(C2H4)2(acac)(g) → Rh(C2H4)2(acac)*", "its_energy_eV": {"covered": {"rev-vdW-DF2": -0.69, "r²SCAN+rVV10": -0.79, "optB88-vdW": -0.96, "RPBE": 0.39, "range": "1.35 eV, 191% of their mean size (0.27 eV without RPBE)", "signs": "differ, but only by RPBE's"}, "clean": {"rev-vdW-DF2": -2.46, "r²SCAN+rVV10": -3.12, "optB88-vdW": -2.48, "RPBE": 0.47}}, "rise_from_the_clean_face_eV": {"rev-vdW-DF2": 1.77, "r²SCAN+rVV10": 2.33, "optB88-vdW": 1.52, "RPBE": -0.08, "range": "2.41 eV, 169% of their mean size (0.81 eV without RPBE)", "signs": "differ, but only by RPBE's"}, "in_rev-vdW-DF2": {"bonded": "it lies clear of the slab", "bonded_on_the_clean_face": "Rh to 2 Rh; C to 1 Rh (×3); O to 1 Rh (×2)", "bonds_to_the_slab_Å": "none, and the nearest contact is 4.89 Å", "own_bonds_Å": {"Rh1–C2": 2.12, "Rh1–C5": 2.12, "C2–C5": 1.4, "Rh1–C8": 2.12, "Rh1–C11": 2.12, "C8–C11": 1.4, "C14–C18": 1.51, "Rh1–O19": 2.05, "C18–O19": 1.28, "C18–C20": 1.41, "C20–C22": 1.41, "C22–C23": 1.51, "Rh1–O27": 2.05, "C22–O27": 1.28}, "bader_charge_e": 0.03, "bader_charges_e": {"Rh1": 0.7, "C2": -0.08, "C5": -0.08, "C8": -0.07, "C11": -0.08, "C14": 0.01, "C18": 0.76, "O19": -1.1, "C20": -0.06, "C22": 0.75, "C23": 0.02, "O27": -1.1}, "work_function_eV": {"the_layer_alone": 4.28, "with_it": 4.27}, "wavenumbers_cm-1": "18 26 29 44 54 61 70 87 92 98 106 141 160 177 197 216 224 257 274 281 412 415 427 437 481 503 538 604 652 672 682 719 779 801 807 916 923 927 931 935 953 969 977 1003 1008 1013 1016 1183 1189 1190 1221 1231 1252 1344 1345 1386 1410 1413 1420 1424 1426 1441 1487 1498 1511 1537 2943 2945 3006 3006 3010 3013 3019 3022 3045 3046 3082 3084 3102 3105 3109", "to_the_nearest_spectators_Å": ["H24–H(l) 2.52", "Rh1–H(l) 2.52", "H6–H(l) 2.54"], "structure_Å": "Rh1 0.00 0.00 5.96; C2 0.18 -2.01 6.62; H3 1.11 -2.19 7.17; H4 -0.74 -2.24 7.16; C5 0.18 -1.97 5.22; H6 -0.74 -2.19 4.66; H7 1.10 -2.13 4.65; C8 1.95 0.44 5.24; H9 1.88 1.39 4.72; H10 2.37 -0.38 4.65; C11 1.96 0.40 6.64; H12 2.40 -0.45 7.17; H13 1.91 1.33 7.22; C14 -1.35 4.11 5.75; H15 -0.98 4.38 4.74; H16 -0.63 4.50 6.48; H17 -2.33 4.58 5.90; C18 -1.41 2.60 5.86; O19 -0.27 2.03 5.95; C20 -2.66 1.97 5.83; H21 -3.53 2.61 5.76; C22 -2.91 0.58 5.88; C23 -4.33 0.08 5.83; H24 -5.06 0.89 5.92; H25 -4.49 -0.44 4.87; H26 -4.48 -0.66 6.63; O27 -2.02 -0.34 5.95; H(l) -5.10 2.22 3.78; H(l) -1.02 0.60 3.73; H(l) -0.32 -2.90 2.26"}, "notes": ["Rh(C2H4)2(acac)* is bound differently on the clean face (Rh to 2 Rh; C to 1 Rh (×3); O to 1 Rh (×2)), so the two faces' values are of unlike states."], "doubts": ["Some of these results are doubtful; see the notes after them."], "notes_on_the_results": {"doubts": ["On PET-MAD 12 of 112 starts of Rh(C2H4)2(acac)* on the clean face broke up, so it may split as it lands. Its state is only the lowest that stayed whole."]}, "run_times": ["a search for a fragment's layers with the learned potential PET-MAD (212 atoms): 8,177 s on 16 vCPUs (AMD EPYC).", "anneals by molecular dynamics, and relaxations with a learned potential, and not DFT (156 atoms): 129 s on one shared H100.", "relaxations with a learned potential, and not DFT, 2 runs (156 to 183 atoms): 2 to 4 s each on one shared H100.", "rev-vdW-DF2 relaxation of a slab in our DFT code, 8 runs (156 to 183 atoms): 274 to 1,410 s each on 16 vCPUs (AMD EPYC, Intel Xeon).", "rev-vdW-DF2 single point on a slab in our DFT code, with a search for lower electronic states, 2 runs (156 atoms): 95 to 1,201 s each on 16 vCPUs (AMD EPYC).", "a search for a fragment's poses with the learned potential PET-MAD (127 atoms): 2,050 s on 16 vCPUs (AMD EPYC).", "a search for a fragment's poses among spectators with the learned potential PET-MAD (183 atoms): 2,463 s on 16 vCPUs (Intel Xeon).", "a run of our DFT code that needed more memory, 2 runs (156 to 183 atoms): 1,095 to 1,246 s each on 16 vCPUs (AMD EPYC, Intel Xeon).", "rev-vdW-DF2 single point on a slab in our DFT code, with a search for lower electronic states, 2 runs (156 to 183 atoms): 807 to 1,160 s each on 32 vCPUs (Intel Xeon).", "r²SCAN+rVV10 single point on a slab in our DFT code, with a search for lower electronic states, 2 runs (156 to 183 atoms): 503 to 1,824 s each on 16 vCPUs (AMD EPYC, Intel Xeon).", "optB88-vdW single point on a slab in our DFT code, with a search for lower electronic states, 2 runs (156 to 183 atoms): 146 to 449 s each on 16 vCPUs (AMD EPYC, Intel Xeon).", "RPBE single point on a slab in our DFT code, with a search for lower electronic states, 2 runs (156 to 183 atoms): 111 to 116 s each on 16 vCPUs (AMD EPYC).", "rev-vdW-DF2 force constants of an adsorbate by finite differences in our DFT code, 5 runs (183 atoms): 1,330 to 3,069 s each on 16 vCPUs (AMD EPYC, Intel Xeon)."]}